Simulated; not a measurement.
{"formula": "Y2Ni3PtGa2", "space_group": "P3m1", "property": "Bader charges", "method": {"name": "r²SCAN, with Bader's analysis of the density", "program": "our DFT code", "known_error": "In our tests on over 100 crystals, our DFT code's and VASP's mean charges of an element differed by 0.01 e in the median, and by about 0.3 e at most, in perchlorates, where our DFT code's match a calculation with all the electrons."}, "notes": ["Sites are numbered by element in the order of the structure's list, and are given only where an element's atoms differ by 0.05 e or more.", "A Bader charge is not an oxidation state: in a salt it's usually smaller, and in an alloy it also counts how the atoms share the space.", "Our own script averages the atoms' charges, and gives any maximum of the density on a bond between two like atoms of a non-metal or metalloid to those atoms.", "Electrons between the atoms, as in an electride, count as an atom's unless the density has a maximum there.", "The values leave out spin–orbit coupling."], "structure": {"cell": {"a": 4.174, "c": 9.002}, "sites": [["Y", "1a", 0, 0, 0], ["Y", "1b", "1/3", "2/3", 0.4896], ["Ni", "1a", 0, 0, 0.3036], ["Ni", "1a", 0, 0, 0.6751], ["Ni", "1b", "1/3", "2/3", 0.1889], ["Pt", "1b", "1/3", "2/3", 0.8173], ["Ga", "1c", "2/3", "1/3", 0.247], ["Ga", "1c", "2/3", "1/3", 0.7308]], "relaxed_in": "r²SCAN", "starting_structure": "a calculated one from the Open Quantum Materials Database"}, "values": {"mean_charges_e": {"Y": 1.72, "Ni": -0.68, "Pt": -1.53, "Ga": 0.06}, "charges_of_unlike_sites_e": {"Y1": 1.75, "Y2": 1.69, "Ni1": -0.75, "Ni2": -0.59, "Ni3": -0.69, "Ga1": -0.14, "Ga2": 0.26}, "mean_basin_volumes_Å3": {"Y": 15.1, "Ni": 16.3, "Pt": 24.4, "Ga": 16.2}}, "ground_state": {"method": "r²SCAN", "program": "our DFT code", "energy_above_hull_meV_per_atom": 76, "magnetic_order": "none"}, "run_times": {"this_property": ["Our DFT code, r²SCAN single point with Bader charges (8 atoms, 882 k-points): 85 s on 4 vCPUs (Intel Xeon)."]}}